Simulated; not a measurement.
{"molecule": "Mo(dmae)", "what": "The cross section and rate for the ionisation of (2-dimethylaminoethoxo)molybdenum by electrons, with its polarisability, in the gas", "formula": "C4H10MoNO", "ligands": {"dmae": "2-dimethylaminoethoxo"}, "about": "Each species is calculated as one molecule in vacuum, in its lowest form found. Molecules are chosen to fill series, and some have never been made.", "series": ["The ions of M(dmae), in the gas", "The ions of MoX, in the gas"], "method": {"structure": "The lowest form found of the neutral, a sextet, from starts that the learned potential OrbMol-v2 proposed. It was relaxed in ωB97X-D3(BJ), in PySCF.", "cross_section": "The binary-encounter-Bethe (BEB) model of Kim and Rudd (Phys. Rev. A 50, 3954), a formula with no fitted constant, on the binding and kinetic energies of Hartree–Fock orbitals from PySCF 2.15.1. Those are in def2-TZVP. The level with the largest share (93%) of the orbital that ωB97X-D3(BJ)'s ion lacks is moved to ωB97M-V's vertical ionisation energy, as is any that lies above that, and the others keep Hartree–Fock's energies, which are often too deep. The rates depend strongly on those levels, so they're rougher than the peak. It's the total over all the ions that a collision gives, but leaves out excitation followed by autoionisation. Orbitals of like energies are listed together. Atoms beyond Ne have that basis uncontracted, and SBKJC core potentials, after Huo and Kim (Chem. Phys. Lett. 319, 576). Ionisation from those cores is left out.", "on_G₀W₀'s_levels": "The same sum, on ωB97X-D3(BJ)'s orbitals in that basis, with their binding energies from PySCF's G₀W₀ (density-fitted, by analytic continuation), and with no level moved. Each estimates a band of the photoelectron spectrum, without spin–orbit coupling, though beyond about 20 eV a real band often breaks up into satellites. Levels that DFT puts deeper than 40 eV only keep DFT's energies, and are marked so. A level's make-up is Löwdin's, in the free atoms' orbitals. Each spin has levels of its own, which only roughly stand for the ion's multiplets.", "dipole_and_polarisability": "ωB97M-V without its VV10 term, in PySCF, with all electrons in x2c-TZVPPall and diffuse functions. The polarisability is the electronic part alone, from the dipole in small static fields."}, "checks_against_measurements": ["On 1 measured peak cross section of a transition metal's compound, BEB on Hartree–Fock's levels is off by 0.30 Å² (2.0%), but that is too few to judge. BEB on G₀W₀'s levels is off by 9.7%.", "The rates, and the cross sections away from the peak, aren't checked.", "On 23 measured first photoelectron bands of transition metals' compounds (mostly closed shells), G₀W₀ is off by a mean of 0.25 eV (2.6%) and at most 0.7 eV, which passes the limit of 5% that was set beforehand. Their deeper levels aren't checked.", "On 16 measured polarisabilities (of hydrides, halides, three metallocenes and OsO4), ωB97M-V is off by a mean of 0.31 Å³ (3.6%), which passes the limit of 6% that was set beforehand, as do its trends. It had no case like this one, so this counts as unchecked."], "vertical_ionisation_energy_eV": {"ωB97M-V": 5.64, "PBE0-D3(BJ)": 5.7, "r²SCAN-D4": 5.79, "B2GP-PLYP-D3(BJ)": 5.62, "CCSD(T)": 5.75}, "Hartree–Fock_orbitals_[binding_eV,kinetic_eV,electrons]": [[5.9, 14.9, 1, "moved to the ionisation energy"], [9.1, 59.0, 1], [9.4, 50.9, 1], [10.2, 55.3, 2], [11.0, 50.5, 1], [11.5, 49.1, 2], [11.9, 47.4, 2], [12.3, 45.1, 1], [14.1, 37.2, 2], [14.4, 41.0, 2], [14.8, 32.1, 2], [15.2, 45.0, 2], [15.6, 29.4, 2], [16.0, 34.4, 2], [16.7, 34.0, 2], [17.7, 33.7, 2], [18.5, 28.8, 4], [21.7, 39.3, 2], [23.9, 40.6, 2], [26.7, 36.7, 2], [27.4, 41.3, 2], [34.1, 55.2, 2], [35.0, 60.3, 2], [45.1, 51.2, 2], [46.4, 50.2, 1], [52.7, 49.5, 3], [77.7, 33.1, 1], [83.2, 32.4, 1], [306.7, 436.0, 8], [424.5, 601.9, 2], [557.7, 794.4, 2]], "BEB_cross_section_Å²": {"8 eV": 0.966, "10 eV": 1.69, "12 eV": 2.63, "15 eV": 4.4, "20 eV": 8.04, "30 eV": 13.6, "50 eV": 18.2, "70 eV": 19.2, "100 eV": 18.8, "200 eV": 15.1, "500 eV": 8.97, "1000 eV": 5.47}, "its_peak": {"eV": 75, "Å²": 19.2}, "BEB_rate_coefficient_for_Maxwellian_electrons_m³_per_s": {"kT = 2 eV": {"value": 2.3e-15, "with_the_methods'_highest_and_lowest_ionisation_energies": [2.1e-15, 2.3e-15]}, "kT = 3 eV": {"value": 9.2e-15, "with_the_methods'_highest_and_lowest_ionisation_energies": [8.6e-15, 9.3e-15]}, "kT = 5 eV": {"value": 3.7e-14, "with_the_methods'_highest_and_lowest_ionisation_energies": [3.6e-14, 3.8e-14]}, "kT = 10 eV": {"value": 1.5e-13, "with_the_methods'_highest_and_lowest_ionisation_energies": [1.5e-13, 1.5e-13]}}, "on_G₀W₀'s_levels": {"G₀W₀_levels_[binding_eV,kinetic_eV,electrons,make-up]": [[5.8, 24.0, 1, "63% Mo 5s"], [7.0, 57.4, 1, "67% Mo 4d, 25% O 2p"], [7.4, 50.3, 1, "76% Mo 4d"], [7.8, 52.1, 2, "94% Mo 4d"], [9.6, 52.7, 1, "64% O 2p"], [10.0, 53.6, 1, "53% O 2p"], [10.1, 47.6, 1, "45% N 2p"], [10.4, 51.4, 2, "44% O 2p, 22% Mo 4d"], [10.6, 44.8, 1, "37% N 2p"], [13.1, 36.7, 2, "48% C 2p, 32% H 1s"], [13.3, 41.3, 2, "46% C 2p, 20% H 1s"], [13.9, 32.2, 2, "54% C 2p, 38% H 1s"], [13.9, 46.5, 2, "38% C 2p, 36% O 2p"], [14.6, 30.0, 2, "57% C 2p, 34% H 1s"], [14.8, 33.8, 2, "56% C 2p, 24% H 1s"], [15.3, 34.5, 2, "49% C 2p, 23% H 1s"], [16.3, 34.7, 2, "50% C 2p"], [17.0, 29.0, 4, "52% C 2p, 21% H 1s"], [19.5, 40.6, 2, "30% H 1s, 25% C 2p"], [21.2, 41.9, 2, "30% C 2s, 28% H 1s"], [23.6, 37.8, 2, "47% C 2s, 30% H 1s"], [23.9, 42.8, 2, "45% C 2s, 20% H 1s"], [28.9, 61.2, 2, "34% O 2s, 21% N 2s"], [29.6, 54.3, 1, "26% C 2s, 24% O 2s"], [29.7, 55.4, 1, "27% O 2s, 25% C 2s"], [41.7, 50.8, 2, "100% Mo 4p", "DFT's"], [42.6, 49.9, 1, "97% Mo 4p", "DFT's"], [45.3, 49.9, 3, "99% Mo 4p", "DFT's"], [69.4, 33.2, 1, "99% Mo 4s", "DFT's"], [72.1, 33.0, 1, "99% Mo 4s", "DFT's"], [280.6, 435.5, 8, "99% C 1s", "DFT's"], [393.3, 601.4, 2, "100% N 1s", "DFT's"], [521.7, 793.9, 2, "100% O 1s", "DFT's"]], "BEB_cross_section_Å²": {"8 eV": 0.826, "10 eV": 2.09, "12 eV": 3.65, "15 eV": 6.08, "20 eV": 10.7, "30 eV": 17.1, "50 eV": 22.1, "70 eV": 23.1, "100 eV": 22.4, "200 eV": 17.7, "500 eV": 10.4, "1000 eV": 6.31}, "its_peak": {"eV": 72, "Å²": 23.1}, "BEB_rate_coefficient_for_Maxwellian_electrons_m³_per_s": {"kT = 2 eV": 2.5e-15, "kT = 3 eV": 1.1e-14, "kT = 5 eV": 4.8e-14, "kT = 10 eV": 1.9e-13}, "agreement": "Its first level, at 5.80 eV, is 3% above ωB97M-V's vertical ionisation energy. Its peak is 20% above that on Hartree–Fock's levels, and its rate at kT = 3 eV is 23% above theirs."}, "in_ωB97M-V": {"dipole_moment_D": 4.97, "mean_polarisability_Å³": 21.2}, "atoms_in_ωB97X-D3(BJ)_Å": "Mo 0.000 0.000 0.000; O -1.234 -0.880 1.214; C -2.516 -0.386 1.480; C -3.068 0.365 0.273; N -2.085 1.350 -0.213; C -1.965 2.495 0.693; C -2.406 1.802 -1.565; H -2.510 0.272 2.372; H -3.201 -1.221 1.716; H -3.234 -0.356 -0.543; H -4.038 0.850 0.504; H -2.921 3.049 0.776; H -1.664 2.159 1.694; H -1.192 3.180 0.315; H -1.620 2.485 -1.921; H -3.378 2.331 -1.603; H -2.447 0.938 -2.245", "run_times": ["ωB97X-D3(BJ) relaxations of a neutral species, with its vibrations, and its single points in four functionals and with spin–orbit coupling, and its ions at that structure, its Hartree–Fock orbitals and its dipole in small fields, in PySCF (17 atoms): 1,740 s on 8 vCPUs (AMD EPYC).", "ωB97X-D3(BJ) single points of a neutral and its cation, with the neutral's Hartree–Fock orbitals and G0W0 levels, in PySCF (17 atoms): 200 s on 8 vCPUs (AMD EPYC)."]}